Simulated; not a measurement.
{"formula": "W2TeSe3", "space_group": "P-6m2", "property": "Bader charges", "method": {"name": "r²SCAN+rVV10, with Bader's analysis of the density", "program": "our DFT code", "known_error": "In our tests on over 100 crystals, our DFT code's and VASP's mean charges of an element differed by 0.01 e in the median, and by about 0.3 e at most, in perchlorates, where our DFT code's match a calculation with all the electrons."}, "notes": ["Sites are numbered by element in the order of the structure's list, and are given only where an element's atoms differ by 0.05 e or more.", "A Bader charge is not an oxidation state: in a salt it's usually smaller, and in an alloy it also counts how the atoms share the space.", "Our own script averages the atoms' charges, and gives any maximum of the density on a bond between two like atoms of a non-metal or metalloid to those atoms.", "The values leave out spin–orbit coupling.", "The remaining notes are on the crystal's structure and ground state.", "Without spin–orbit coupling, a narrow gap in r²SCAN+rVV10 of a compound of Sb, Te, Hg or Tl can be too wide as well as too narrow.", "With spin–orbit coupling a gap in r²SCAN+rVV10 is usually too narrow, so it needn't be nearer the real one than the gap without."], "structure": {"cell": {"a": 3.355, "c": 26.867}, "sites": [["W", "1a", 0, 0, 0], ["W", "1b", 0, 0, 0.5], ["W", "2h", "1/3", "2/3", 0.2429], ["Te", "2h", "1/3", "2/3", 0.4302], ["Se", "2g", 0, 0, 0.1816], ["Se", "2g", 0, 0, 0.3042], ["Se", "2h", "1/3", "2/3", 0.0613]], "relaxed_in": "r²SCAN+rVV10", "starting_structure": "a calculated one from the Alexandria database"}, "values": {"mean_charges_e": {"W": 1.06, "Te": -0.32, "Se": -0.6}, "charges_of_unlike_sites_e": {"W1": 1.19, "W2": 0.67, "W3": 1.19}, "mean_basin_volumes_Å3": {"W": 14.9, "Te": 27.7, "Se": 24.5}}, "ground_state": {"method": "r²SCAN+rVV10", "program": "our DFT code", "energy_above_hull_meV_per_atom": 33, "magnetic_order": "none"}, "run_times": {"this_property": ["Our DFT code, r²SCAN+rVV10 single point with Bader charges (12 atoms, 242 k-points): 63 s on 4 vCPUs (AMD EPYC)."]}}